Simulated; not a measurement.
{"formula": "Ba2Pt6GeB", "space_group": "R-3m", "property": "electric field gradients and quadrupole couplings", "method": {"name": "r²SCAN", "program": "dft", "known_error": "These runs use's own PAW data, which differ from the ground state's."}, "notes": ["The gradients are for atoms at rest. Vzz is the tensor's principal value of largest size. A coupling is the size of eQVzz/h, for the isotope's tabulated quadrupole moment Q (Stone, IAEA, INDC(NDS)-0833, 2021).", "Spin–orbit coupling is left out, which can move the gradients at and beside Pt. In our tests it moved some heavy elements' by next to nothing, and Bi's in Bi₂Se₃ by over half.", "We haven't compared a gradient at Pt with measurement, so the known error doesn't cover it."], "caution": "Some of these results are doubtful; see the notes after them.", "values": {"sites": {"Ba": {"Vzz_1e21_V_per_m2": -3.8, "asymmetry": 0.0, "isotope": "137Ba", "quadrupole_coupling_size_MHz": 21.7, "highest_NQR_line_MHz": 10.8}, "Pt": {"Vzz_1e21_V_per_m2": -18.5, "asymmetry": 0.16, "Vzz_axis": "towards a neighbouring B"}, "Ge": {"Vzz_1e21_V_per_m2": -10.6, "asymmetry": 0.0, "isotope": "73Ge", "quadrupole_coupling_size_MHz": 50.5, "highest_NQR_line_MHz": 8.41}, "B": {"Vzz_1e21_V_per_m2": 0.2, "asymmetry": 0.0, "isotope": "11B", "quadrupole_coupling_size_MHz": 0.198, "highest_NQR_line_MHz": 0.099}}}, "structure": {"cell": {"a": 6.068, "c": 18.249}, "sites": [["Ba", "6c", 0, 0, 0.2856], ["Pt", "18h", 0.1513, 0.8487, 0.1104], ["Ge", "3a", 0, 0, 0], ["B", "3b", 0, 0, 0.5]], "relaxed_in": "r²SCAN", "starting_structure": "a calculated one from the Alexandria database"}, "ground_state": {"method": "r²SCAN", "program": "dft", "energy_above_hull_meV_per_atom": 23, "magnetic_order": "none"}, "notes_on_the_results": {"notes": ["By Löwdin's projections in the DFT code, Pt's d orbitals hold 8.99 electrons, and dxy + dx²−y² − (dxz + dyz)/2 − dz² is +0.29, with z along the axis of Vzz. These counts move charge from anions to cations, so they compare only between sites with like neighbours, and to about 0.03 electron. A positive imbalance makes Vzz more positive, but uneven p orbitals, which aren't counted, often outweigh it.", "The gradient at Pt is what is left of large parts that cancel.", "At Ba, Ge and B, a coarser mesh of k-points may change the gradient by up to a quarter, or by 0.04 × 10²¹ V/m² where it is small."]}, "run_times": {"this_property": ["r²SCAN single point with electric field gradients (10 atoms, 2,646 k-points): 3.2 min on 4 vCPUs (Intel Xeon).", "r²SCAN single point with electric field gradients on a coarser k-mesh as a check (10 atoms, 11×11×11 k-mesh): 72 s on 4 vCPUs (Intel Xeon).", "r²SCAN single point (10 atoms, 448 k-points): 24 s on 4 vCPUs (AMD EPYC).", "Together these used 19 vCPU-minutes."]}}